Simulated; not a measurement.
{"formula": "C13H12N4O7", "space_group": "P-1", "property": "band gap", "method": {"name": "HSE06, without phonons or spin–orbit coupling, but for the values that name the coupling", "program": "dft", "known_error": ""}, "notes": ["Coordinates of k are in the reciprocal axes of the conventional cell."], "values": {"band_gap_eV": 2.85, "gap_type": "indirect", "valence_top_at": "zone-boundary point k = (0, 0.5, 0.5)", "conduction_bottom_at": "zone-boundary point k = (0.5, 0.5, 0)", "least_direct_gap_eV": 2.92, "least_direct_gap_at": "zone-boundary point k = (0.5, 0.5, 0)", "band_gap_with_spin_orbit_eV": 2.85}, "structure": {"cell": {"a": 5.727, "b": 7.978, "c": 15.172, "alpha": 86.52, "beta": 85.6, "gamma": 79.99}, "sites": [["C", "2i", 0.0255, 0.242, 0.4205], ["C", "2i", 0.0362, 0.3272, 0.9221], ["C", "2i", 0.0688, 0.2851, 0.5105], ["C", "2i", 0.0648, 0.8434, 0.7478], ["C", "2i", 0.1174, 0.2461, 0.2608], ["C", "2i", 0.1416, 0.7593, 0.1031], ["C", "2i", 0.1564, 0.771, 0.1922], ["C", "2i", 0.1705, 0.2965, 0.3456], ["C", "2i", 0.1527, 0.8493, 0.5889], ["C", "2i", 0.1726, 0.3727, 0.7704], ["C", "2i", 0.1897, 0.3931, 0.8612], ["C", "2i", 0.1975, 0.8902, 0.6733], ["C", "2i", 0.3054, 0.8322, 0.0355], ["H", "2i", 0.0227, 0.7184, 0.3191], ["H", "2i", 0.0546, 0.3392, 0.9919], ["H", "2i", 0.1027, 0.8764, 0.8126], ["H", "2i", 0.2057, 0.9275, -0.0086], ["H", "2i", 0.258, 0.8871, 0.5311], ["H", "2i", 0.2875, 0.8317, 0.22], ["H", "2i", 0.3051, 0.4042, 0.6421], ["H", "2i", 0.3273, 0.4578, 0.8807], ["H", "2i", 0.3112, 0.3927, 0.4517], ["H", "2i", 0.4062, 0.7341, -0.0062], ["H", "2i", 0.431, 0.894, 0.0667], ["H", "2i", 0.4454, 0.4938, 0.7198], ["O", "2i", 0.0493, 0.7576, 0.4237], ["O", "2i", 0.2196, 0.2168, 0.1127], ["O", "2i", 0.2412, 0.3735, 0.5166], ["O", "2i", 0.3334, 0.3809, 0.357], ["O", "2i", 0.4012, 0.3791, 0.182], ["O", "2i", 0.4297, 1.0093, 0.7603], ["O", "2i", 0.5061, 0.965, 0.3823], ["N", "2i", -0.0045, 0.2947, 0.7479], ["N", "2i", 0.2542, 0.2835, 0.1805], ["N", "2i", 0.3206, 0.4246, 0.7065], ["N", "2i", 0.3852, 0.984, 0.6841]], "relaxed_in": "r²SCAN+rVV10", "starting_structure": "a measured one from the Crystallography Open Database"}, "ground_state": {"method": "r²SCAN+rVV10", "program": "dft", "energy_above_hull_meV_per_atom": 355, "band_gap_eV": 2.05, "magnetic_order": "none"}, "notes_on_the_results": {"notes": ["Spin–orbit coupling doesn't change the gap in r²SCAN on this structure, and so is taken not to change HSE06's."]}, "run_times": {"this_property": ["HSE06 single point with band energies (72 atoms, 18 k-points, bands at 6 k-points): 98 s on 32 vCPUs (Intel Xeon).", "r²SCAN single point, 2 runs (72 atoms): 16 s (18 k-points) and 49 s (72 k-points) on 16 vCPUs (Intel Xeon).", "r²SCAN single point with band energies, 3 runs (72 atoms, 18 k-points): from 22 s (bands at 30 k-points) to 53 s (bands at 75 k-points) on 16 vCPUs (Intel Xeon), summing to 1.9 min.", "r²SCAN+SOC single point with band energies (72 atoms, 18 k-points, with a search for the band edges over many further k-points): 47 s on 16 vCPUs (Intel Xeon).", "Together these used 1.9 vCPU-hours.", "Of these, the runs added for a study of the band edges with spin–orbit coupling (methods run: r²SCAN, r²SCAN+SOC) used 60 vCPU-minutes.", "A calculation may also rest on runs that weren't added for it."]}}